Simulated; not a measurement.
{"material": "amorphous Ta₀.₈Zr₀.₂O₂.₄ on Si", "family": "amorphous insulators on silicon, germanium and other cubic channels", "design": {"channel": "Si", "host": "Ta", "guest": "Zr", "share": 0.2, "nitrogen": 0}, "what": "one cell of amorphous Ta₀.₈Zr₀.₂O₂.₄", "formula": "Ta24Zr6O72", "method": "Quenched from the melt with the learned potential PET-MAD, which also gave the vibrations, and relaxed with its cell in r²SCAN (our DFT code). The gap with vibrations is from one snapshot, so its difference from the gap at rest is noisy. A gap is at Γ. It passes over one filled level for every 20 anions, and up to as many empty ones that are spread over fewer than ten atoms. The optical permittivity is from r²SCAN in VASP.", "check_against_measurements": {"summary": "This method failed its check, against internal photoemission from one group on 12 channels and photoemission from seven groups on silicon. Between channels, a change in the insulator's conduction edge over the channel's valence edge was 0.68 eV off (root mean square), where 0.5 was allowed and predicting no change gives 0.70. A change of insulator was 0.69 eV off for electrons, against 0.64, and 0.87 for holes, against 0.92. Without silica, both were about twice as far off as predicting no change. Against internal photoemission, the conduction edges of insulators other than silica lay 0.5 eV too low on silicon, on average, and 0.5 eV too high on germanium. Barriers for holes were 0.7 eV too high on average, and Al₂O₃'s and HfO₂'s on silicon 0.9 to 2.3 eV too high. Nine of the alloy channels weren't compared, SiGe among them. The channel's gap, which the barrier for electrons subtracts, is unchecked, as are the density, the permittivity and the bonds.", "properties": {}}, "caveats": ["By our own rule, a cell is partly crystallised if its cations' strongest Bragg peak is over half a perfect crystal's. Glassy ones have 0.15 to 0.4 of it, and some lie between.", "The hybrid's gaps of these glasses can miss those of real films by about 2 eV either way. Silica's is 9.9 eV against a measured 8.9 (Afanas'ev and Stesmans, 2000)."], "quench_ps": 13.8, "partly_crystallised": false, "density_g_cm3": 6.922, "optical_permittivity_zz": 4.192, "gap_ev": {"r2scan": 3.984, "hse06": 5.076, "dielectric_dependent_pbe0": 5.737, "dielectric_dependent_pbe0_with_vibrations": 5.614}, "cations": {"Ta": {"anions_around": 5.875, "median_bond_angstrom": 1.981}, "Zr": {"anions_around": 6.0, "median_bond_angstrom": 2.11}}, "largest_force_left_ev_angstrom": 0.035, "structure_from_learned_potential": {"lattice_angstrom": [[11.316, 0.0, 0.0], [0.0, 11.316, 0.0], [0.0, 0.0, 11.316]], "sites_fractional": [["O", 0.2914, 0.726, 0.7104], ["Ta", 0.0612, 0.7556, 0.4147], ["Ta", 0.2807, 0.3279, 0.8371], ["O", 0.4528, 0.1242, 0.0271], ["Ta", 0.8881, 0.9797, 0.4039], ["O", 0.9776, 0.4211, 0.5809], ["O", 0.3325, 0.1647, 0.8427], ["Ta", 0.9099, 0.2511, 0.5037], ["O", 0.7997, 0.9633, 0.2368], ["O", 0.985, 0.8698, 0.2943], ["Ta", 0.233, 0.5324, 0.267], ["O", 0.142, 0.4769, 0.3857], ["O", 0.9421, 0.3547, 0.3715], ["O", 0.5103, 0.2359, 0.5486], ["O", 0.3587, 0.5727, 0.3706], ["Ta", 0.4623, 0.7047, 0.2886], ["O", 0.3064, 0.2988, 0.4608], ["O", 0.6133, 0.555, 0.8428], ["Ta", 0.767, 0.8095, 0.8373], ["O", 0.3085, 0.0627, 0.5539], ["O", 0.7481, 0.3838, 0.2579], ["Ta", 0.3671, 0.2442, 0.1423], ["O", 0.508, 0.5247, 0.5588], ["O", 0.3622, 0.1584, 0.2842], ["O", 0.2133, 0.2701, 0.6912], ["O", 0.6189, 0.0672, 0.1665], ["O", 0.9986, 0.8913, 0.5007], ["O", 0.1627, 0.0336, 0.9016], ["O", 0.5091, 0.7058, 0.6747], ["O", 0.0225, 0.769, 0.0707], ["Ta", 0.8506, 0.5894, 0.0647], ["O", 0.3633, 0.352, 0.9909], ["Zr", 0.6401, 0.1805, 0.0235], ["O", 0.7596, 0.7012, 0.6956], ["O", 0.1681, 0.5435, 0.0939], ["O", 0.5453, 0.8416, 0.2348], ["O", 0.2419, 0.1389, 0.0798], ["Zr", 0.1662, 0.3705, 0.534], ["O", 0.0328, 0.2698, 0.1198], ["Ta", 0.8968, 0.8756, 0.1285], ["O", 0.8329, 0.9382, 0.7513], ["O", 0.622, 0.3897, 0.6871], ["O", 0.7133, 0.5124, 0.0816], ["O", 0.5269, 0.0511, 0.3994], ["O", 0.4446, 0.766, 0.4388], ["Zr", 0.3636, 0.6515, 0.5548], ["Ta", 0.902, 0.0894, 0.739], ["O", 0.811, 0.8954, 0.9876], ["O", 0.5345, 0.2923, 0.1537], ["Ta", 0.3335, 0.0132, 0.9672], ["Ta", 0.8928, 0.5569, 0.6186], ["O", 0.7358, 0.9278, 0.4335], ["Ta", 0.0733, 0.1256, 0.0102], ["O", 0.9464, 0.4622, 0.1545], ["O", 0.2385, 0.8957, 0.0748], ["Ta", 0.1855, 0.7429, 0.0821], ["O", 0.7362, 0.5335, 0.5445], ["O", 0.204, 0.7349, 0.4893], ["Zr", 0.2295, 0.0789, 0.7143], ["O", 0.5904, 0.6027, 0.2864], ["O", 0.0726, 0.2212, 0.5155], ["O", 0.1298, 0.6852, 0.2632], ["O", 0.0193, 0.6404, 0.7156], ["O", 0.3331, 0.687, 0.1775], ["Zr", 0.4314, 0.7897, 0.8291], ["Ta", 0.627, 0.9723, 0.2948], ["O", 0.7222, 0.162, 0.8613], ["O", 0.9561, 0.4942, 0.9432], ["Ta", 0.6008, 0.4458, 0.2128], ["O", 0.6098, 0.8311, 0.8415], ["Ta", 0.598, 0.3718, 0.5129], ["Ta", 0.6291, 0.5841, 0.6788], ["O", 0.8236, 0.6772, 0.9251], ["Ta", 0.073, 0.4224, 0.0257], ["Ta", 0.1719, 0.6187, 0.7699], ["Ta", 0.4843, 0.4854, 0.9347], ["O", 0.8242, 0.4841, 0.7533], ["O", 0.8753, 0.083, 0.551], ["O", 0.9526, 0.136, 0.8937], ["O", 0.9552, 0.6493, 0.4794], ["Ta", 0.8891, 0.299, 0.2238], ["O", 0.8284, 0.7176, 0.1675], ["O", 0.4104, 0.6339, 0.913], ["Zr", 0.7348, 0.3363, 0.8052], ["O", 0.2845, 0.3787, 0.2083], ["O", 0.4034, 0.4275, 0.7884], ["O", 0.177, 0.4772, 0.8631], ["O", 0.8623, 0.2493, 0.6884], ["Ta", 0.3963, 0.157, 0.452], ["O", 0.535, 0.3917, 0.36], ["O", 0.4376, 0.8868, 0.9816], ["O", 0.2299, 0.5244, 0.63], ["O", 0.7406, 0.2978, 0.4868], ["O", 0.0558, 0.0538, 0.6988], ["O", 0.3367, 0.9486, 0.7967], ["O", 0.8965, 0.1475, 0.3421], ["O", 0.0011, 0.0135, 0.1044], ["O", 0.6091, 0.3463, 0.9391], ["O", 0.1875, 0.7097, 0.9167], ["O", 0.7922, 0.223, 0.105], ["O", 0.1333, 0.286, 0.9336], ["O", 0.4882, 0.5121, 0.0996]]}, "structure_after_r2scan": {"lattice_angstrom": [[11.465, -0.0, 0.118], [-0.0, 11.115, 0.03], [0.118, 0.03, 11.376]], "sites_fractional": [["O", 0.2933, 0.7273, 0.7108], ["Ta", 0.0619, 0.7548, 0.4164], ["Ta", 0.2841, 0.3308, 0.8362], ["O", 0.4504, 0.123, 0.0288], ["Ta", 0.8879, 0.9788, 0.3994], ["O", 0.9743, 0.4213, 0.5803], ["O", 0.3365, 0.1653, 0.843], ["Ta", 0.911, 0.2555, 0.5017], ["O", 0.7997, 0.9694, 0.2339], ["O", 0.9743, 0.8613, 0.2933], ["Ta", 0.2325, 0.5326, 0.2695], ["O", 0.1407, 0.4774, 0.3894], ["O", 0.9396, 0.3591, 0.3683], ["O", 0.5102, 0.2368, 0.5545], ["O", 0.3577, 0.5694, 0.3696], ["Ta", 0.4593, 0.7018, 0.2849], ["O", 0.3082, 0.3014, 0.4644], ["O", 0.6057, 0.5658, 0.8395], ["Ta", 0.7642, 0.8112, 0.8403], ["O", 0.3165, 0.0613, 0.553], ["O", 0.746, 0.3834, 0.2635], ["Ta", 0.3634, 0.2407, 0.1424], ["O", 0.5104, 0.5276, 0.5553], ["O", 0.3641, 0.1566, 0.2857], ["O", 0.2141, 0.2688, 0.6944], ["O", 0.6158, 0.0655, 0.1678], ["O", 0.0067, 0.898, 0.4934], ["O", 0.1663, 0.033, 0.8984], ["O", 0.5088, 0.7135, 0.6684], ["O", 0.0184, 0.7621, 0.0734], ["Ta", 0.8484, 0.5891, 0.0644], ["O", 0.3617, 0.3558, 0.9916], ["Zr", 0.6383, 0.1819, 0.0269], ["O", 0.7607, 0.7012, 0.6978], ["O", 0.1686, 0.5421, 0.0962], ["O", 0.5491, 0.8381, 0.2354], ["O", 0.239, 0.1392, 0.08], ["Zr", 0.1671, 0.3712, 0.537], ["O", 0.0272, 0.2681, 0.1149], ["Ta", 0.8949, 0.8753, 0.1272], ["O", 0.8421, 0.933, 0.7498], ["O", 0.6224, 0.394, 0.6873], ["O", 0.7154, 0.5051, 0.0835], ["O", 0.533, 0.0544, 0.4], ["O", 0.4381, 0.7688, 0.4329], ["Zr", 0.3639, 0.6549, 0.5535], ["Ta", 0.9163, 0.0815, 0.7283], ["O", 0.8112, 0.896, 0.9873], ["O", 0.5299, 0.2941, 0.1522], ["Ta", 0.3328, 0.013, 0.9676], ["Ta", 0.8913, 0.5593, 0.6263], ["O", 0.7383, 0.9241, 0.432], ["Ta", 0.0717, 0.1254, 0.0031], ["O", 0.9445, 0.463, 0.1532], ["O", 0.2335, 0.8971, 0.0751], ["Ta", 0.1816, 0.7413, 0.0824], ["O", 0.7399, 0.5354, 0.5495], ["O", 0.2023, 0.7319, 0.4902], ["Zr", 0.2379, 0.0769, 0.7142], ["O", 0.587, 0.5985, 0.2911], ["O", 0.0715, 0.223, 0.5143], ["O", 0.1296, 0.6863, 0.264], ["O", 0.0193, 0.6423, 0.7179], ["O", 0.3297, 0.6881, 0.1776], ["Zr", 0.4343, 0.7887, 0.8292], ["Ta", 0.6297, 0.9699, 0.2956], ["O", 0.7153, 0.1586, 0.8685], ["O", 0.9623, 0.504, 0.9439], ["Ta", 0.6007, 0.4431, 0.214], ["O", 0.6094, 0.8371, 0.8414], ["Ta", 0.5994, 0.3724, 0.5141], ["Ta", 0.6261, 0.5894, 0.6768], ["O", 0.8137, 0.6744, 0.9252], ["Ta", 0.0728, 0.4246, 0.0252], ["Ta", 0.1706, 0.6228, 0.7696], ["Ta", 0.4832, 0.4859, 0.9374], ["O", 0.8274, 0.4774, 0.76], ["O", 0.8808, 0.0808, 0.5487], ["O", 0.9567, 0.1312, 0.8861], ["O", 0.9549, 0.6516, 0.4853], ["Ta", 0.8857, 0.2995, 0.223], ["O", 0.8183, 0.7186, 0.1646], ["O", 0.4027, 0.6334, 0.9153], ["Zr", 0.7327, 0.3289, 0.8008], ["O", 0.283, 0.3774, 0.2098], ["O", 0.407, 0.4282, 0.7874], ["O", 0.1804, 0.4802, 0.8641], ["O", 0.8643, 0.2432, 0.6893], ["Ta", 0.4017, 0.1604, 0.452], ["O", 0.5366, 0.3804, 0.3619], ["O", 0.4335, 0.8835, 0.9829], ["O", 0.2295, 0.5246, 0.6316], ["O", 0.7424, 0.297, 0.4924], ["O", 0.0684, 0.0439, 0.6922], ["O", 0.343, 0.9478, 0.7977], ["O", 0.8968, 0.149, 0.3405], ["O", 0.0024, 0.011, 0.101], ["O", 0.608, 0.3512, 0.9357], ["O", 0.1823, 0.7126, 0.917], ["O", 0.7888, 0.2259, 0.1058], ["O", 0.1344, 0.2869, 0.9333], ["O", 0.4935, 0.5187, 0.1005]]}, "run_times": ["r²SCAN and HSE06 on the channel's crystal in our DFT code (8 atoms): 26 s on 16 vCPUs (Intel Xeon).", "melt, quench and vibrations of the glass with PET-MAD, 6 runs (102 atoms): 1,715 to 2,335 s each on 4 vCPUs (AMD EPYC).", "r²SCAN relaxation of the glass in our DFT code, 6 runs (102 atoms): 155 to 706 s each on 16 vCPUs (AMD EPYC, Intel Xeon).", "levels of the glass in our DFT code, once with HSE06 and twice with dielectric-dependent PBE0, 6 runs (102 atoms): 249 to 494 s each on 16 vCPUs (AMD EPYC, Intel Xeon).", "melt and quench of the insulator on the channel with PET-MAD, 10 runs (206 atoms): 583 to 1,269 s each on 16 vCPUs (AMD EPYC, Intel Xeon).", "r²SCAN relaxation of the stack in our DFT code, 10 runs (206 atoms): 92 to 296 s each on 16 vCPUs (AMD EPYC, Intel Xeon)."]}